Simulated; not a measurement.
{"material": "R-3m PdCoO₂(0001) on P6₃/mmc Zr(0001)", "family": "joints between two conductors", "design": {"substrate": "Zr", "film": "PdCoO2", "fit": 1}, "method": "One abrupt interface between two stoichiometric slabs in vacuum, at 0 K, with the film strained to the substrate. Indices are on the axes of each space group's standard setting. Each crystal was relaxed beforehand in r²SCAN+rVV10 in VASP. The learned potential PET-MAD ranked its faces and endings, and with D3 chose the arrangement, and but for magnetic metals and some other magnets set the film's thinning and inner displacements and each slab's far face, which DFT holds as they are. r²SCAN+rVV10 in our DFT code (PAW, 480 eV, dipole correction) relaxed up to 6 Å on each side of the interface, and the same atoms of each slab alone, for up to three pairs of endings. The values are those of the pair with the highest work of separation less the cost of its two cuts, which is the potential's less what the bare slabs gain in DFT.", "check_against_measurements": {"summary": "The works were compared with published values for 30 pairs. The 6 pairs of solid elements, whose values rest on estimated surface energies, were 0.27 J/m² off (root mean square), but the 24 of a metal on a carbide, nitride or boride, mostly measured as liquid drops and then raised by 28% (the median by which the solid metals' calculated surface energies exceed their liquids' measured surface tensions), were 1.3 J/m² too high on average, and their differences hardly beat predicting none (1.15 against 1.26 J/m²). The work functions of 41 faces, nearly all of elements, were 0.31 eV off, and 0.11 eV too low on average. Works between other compounds, and the distance, are unchecked. About a fifth of the library was added after this comparison: most of its magnets, ordered alloys and semimetals, every crystal of over 24 atoms, and those with Pr, Nd or a noble gas.", "properties": {"work of separation": {"bar": "missed, with an error in a change of 1.18 J/m², against a bar of 0.45 and 1.44 for predicting no change", "least_change_taken_as_resolved": "1.45 J/m²"}, "contact potential": {"bar": "missed, with an error in a change of 0.41 eV, against a bar of 0.30 and 0.82 for predicting no change", "least_change_taken_as_resolved": "0.45 eV"}}}, "warnings": ["Nothing tests how far the two crystals would react in time, or whether this interface could be grown. Other faces, endings or oxygen contents can give very different values."], "substrate": {"formula": "Zr", "space_group": "P6_3/mmc", "lattice_lengths_A": [3.236, 3.236, 5.14], "face": "(0001)", "cells_in_the_ending": 1, "outer_planes_before_relaxing": "Zr, Zr at 2.6 Å", "bare_work_function_eV": 4.38}, "film": {"formula": "PdCoO2", "space_group": "R-3m", "lattice_lengths_A": [2.817, 2.817, 17.74], "face": "(0001)", "cells_in_the_ending": 1, "outer_planes_before_relaxing": "Pd, O at 2.0 Å, Co at 3.0 Å", "on_the_relaxed_bare_face": "each element's outermost atom lies at a depth of 0.0 Å for Pd, 2.1 Å for O and 3.0 Å for Co", "note": "The lattice lengths are the unstrained crystal's, and the bare levels the strained film's.", "bare_work_function_eV": 4.56}, "fit": "4 cells of PdCoO₂(0001) on 3 of Zr(0001), with [11-20] along [1-100], in 27.2 Å² and 47 atoms; the film is strained by −0.5% and −0.5% in the plane and +0.4% along its normal", "values": {"work_of_separation_J_per_m2": 6.0, "shortest_distance_across_A": 2.47, "contact_potential_eV": 0.18}, "standard_errors": {"work_of_separation_J_per_m2": 0.02, "contact_potential_eV": 1.66, "shortest_distance_across_A": 0.23}, "definitions": {"work_of_separation_J_per_m2": "The energy to part the interface into two relaxed slabs, with the film still strained.", "shortest_distance_across_A": "The shortest distance between an atom of the substrate and one of the film.", "contact_potential_eV": "The film's work function less the substrate's, on the bare faces that join.", "standard_errors": "Rough allowances for tied endings, a field in a slab, charge in r²SCAN's bands or a semimetal's gap on the k-mesh. They aren't statistical, and leave out the method's own error."}, "search": ["the learned potential PET-MAD, with D3's dispersion, relaxed 32 placings of 2 pairs of endings, and has a work of separation of 5.67 J/m² for this one", "Zr ends, before relaxing and in one cell of its face, in Zr, Zr at 2.6 Å", "PdCoO₂ ends, before relaxing and in one cell of its face, in Pd, O at 2.0 Å, Co at 3.0 Å"], "other_endings": ["in the same DFT with PdCoO₂ ending in O, Co at 1.0 Å, O at 1.9 Å, which ranks 0.07 J/m² behind: contact potential +3.49 eV and work of separation 5.96 J/m², with a bare work function of 7.88 eV for PdCoO₂ and O–Zr nearest across (its joined cell's furthest atom, of Zr, moved 0.24 Å)", "another pair of endings ties with the first, in this ranking or in the potential's alone, so its values could have come first"], "bonding": "shortest distance across 2.47 Å (Pd–Zr, the film's atom first); contacts within 1.17 times their covalent radii and 0.7 Å of both atoms' shortest: Pd–Zr 36.7 per nm² at 2.47–3.17 Å", "structure": {"cell_A": [[0.0, 5.605, 0.0], [-4.854, -2.803, 0.0], [0.0, 0.0, 35.84]], "symbols": "Zr Zr Zr Zr Zr Zr Zr Zr Zr Zr Zr Zr Zr Zr Zr O Co O Pd O Co O Pd O Co O Pd O Co O Pd O Co O Pd O Co O Pd O Co O Pd O Co O Pd", "substrate_atoms": 15, "positions_from_the_learned_potential_A": [[-1.63, 0.93, 6.81], [-3.24, 1.87, 9.23], [-1.62, 0.93, 11.84], [-3.22, 1.87, 14.41], [-1.62, 0.94, 16.97], [-3.25, -1.87, 6.81], [-4.85, -0.94, 9.23], [-3.24, -1.87, 11.84], [-4.85, -0.95, 14.37], [-3.3, -1.81, 16.96], [-0.01, 3.74, 6.81], [-1.62, 4.67, 9.23], [-0.0, 3.74, 11.84], [-1.61, -0.93, 14.41], [-4.84, 0.85, 16.94], [-1.97, -1.09, 29.03], [-2.77, 0.31, 28.16], [-3.58, 1.71, 27.17], [-3.58, 1.71, 25.21], [-3.58, 1.71, 23.22], [-1.97, -1.09, 22.26], [-2.77, 0.31, 21.3], [-2.87, 0.24, 19.11], [-1.97, 1.71, 29.03], [-2.77, 3.11, 28.16], [-3.58, -1.09, 27.17], [-3.58, -1.09, 25.21], [-3.58, -1.09, 23.22], [-1.97, 1.71, 22.26], [-2.78, 3.11, 21.32], [-2.62, 2.95, 19.16], [-4.39, -2.5, 29.03], [-0.35, 1.71, 28.16], [-1.15, 3.11, 27.17], [-1.16, 3.11, 25.21], [-1.16, 3.11, 23.22], [-4.39, -2.49, 22.26], [-0.35, 1.71, 21.3], [-0.26, 1.74, 19.12], [-4.39, 0.31, 29.03], [-0.35, 4.51, 28.16], [-1.15, 0.31, 27.17], [-1.16, 0.31, 25.21], [-1.16, 0.31, 23.22], [-4.39, 0.31, 22.26], [-0.35, 4.51, 21.31], [-0.4, 4.7, 19.14]], "relaxed_positions_A": [[-1.63, 0.93, 6.81], [-3.24, 1.87, 9.23], [-1.62, 0.93, 11.84], [-3.31, 1.83, 14.45], [-1.7, 0.9, 16.97], [-3.25, -1.87, 6.81], [-4.85, -0.94, 9.23], [-3.24, -1.87, 11.84], [-4.94, -0.96, 14.39], [-3.39, -1.89, 16.96], [-0.01, 3.74, 6.81], [-1.62, 4.67, 9.23], [0.0, 3.74, 11.84], [-1.7, -0.96, 14.45], [-4.97, 0.84, 16.96], [-1.91, -1.07, 29.05], [-2.72, 0.33, 28.18], [-3.52, 1.73, 27.19], [-3.52, 1.73, 25.23], [-3.52, 1.73, 23.24], [-1.91, -1.07, 22.27], [-2.71, 0.34, 21.31], [-2.79, 0.28, 19.14], [-1.91, 1.73, 29.05], [-2.72, 3.13, 28.18], [-3.52, -1.07, 27.19], [-3.52, -1.07, 25.23], [-3.52, -1.07, 23.24], [-1.9, 1.73, 22.27], [-2.71, 3.14, 21.31], [-2.46, 3.07, 19.16], [-4.33, -2.47, 29.05], [-0.29, 1.73, 28.18], [-1.1, 3.14, 27.19], [-1.1, 3.13, 25.23], [-1.1, 3.13, 23.24], [-4.33, -2.47, 22.27], [-0.28, 1.74, 21.3], [-0.19, 1.78, 19.12], [-4.33, 0.33, 29.05], [-0.29, 4.54, 28.18], [-1.1, 0.33, 27.19], [-1.1, 0.33, 25.23], [-1.09, 0.33, 23.24], [-4.34, 0.33, 22.27], [-0.29, 4.54, 21.31], [-0.21, 4.78, 19.16]], "largest_force_eV_per_A": 0.028}, "run_times": ["structure search with the learned potential PET-MAD and D3 (47 atoms): 104 s on 16 vCPUs (Intel Xeon).", "r²SCAN+rVV10 relaxation of a slab in our DFT code, 5 runs (15 to 47 atoms): 27 to 261 s each on 16 vCPUs (AMD EPYC, Intel Xeon).", "r²SCAN+rVV10 single point of a slab in our DFT code, 5 runs (15 to 47 atoms): 28 to 147 s each on 16 vCPUs (AMD EPYC, Intel Xeon)."]}